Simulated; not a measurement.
{"formula": "HfCo", "space_group": "Immm", "property": "magnetic moments under pressure", "method": {"name": "r²SCAN, from cells of slightly less and more volume with the shape and atoms relaxed, at 0 K", "program": "dft", "known_error": "In our tests of r²SCAN on three strongly magnetic metals, the net moment's fall with pressure was within 12% of the measured one in two of them, but three times too small in YFe₂, and in 29 crystals whose d ln m/d ln V was 1 or more, another meta-GGA found no magnetic order in half, and typically differed by a factor of two in the rest."}, "notes": ["The values leave out spin–orbit coupling.", "The remaining notes are on the crystal's structure and ground state.", "r²SCAN puts the magnetic metals Cr, Fe and Co too low in energy beside many of their compounds, so one that has been made can seem unstable, most of all where that element is among its competing phases.", "r²SCAN can give a metal moments that are too large, or that the real one lacks, and can choose the wrong order."], "structure": {"cell": {"a": 3.157, "b": 4.212, "c": 14.205}, "sites": [["Hf", "2a", 0, 0, 0], ["Hf", "4j", 0.5, 0, 0.3262], ["Co", "2c", 0.5, 0.5, 0], ["Co", "4j", 0.5, 0, 0.143]], "relaxed_in": "r²SCAN", "starting_structure": "a calculated one from the Alexandria database"}, "values": {"log_moment_slope_with_log_volume": 3.76, "hydrostatic_bulk_modulus_GPa": 149}, "ground_state": {"method": "r²SCAN", "program": "dft", "energy_above_hull_meV_per_atom": 109, "magnetic_order": "antiferromagnetic"}, "notes_on_the_results": {"notes": ["With 2% less and more volume (steps of 0.02 in ln V), and the shape and atoms relaxed, in the same magnetic order, the pressure changes by +3.11 and −2.85 GPa, which is a bulk modulus of 149 GPa. Each 1% of volume changes a by 0.35%, b by 0.40% and c by 0.25%.", "The integral of the spin density's size, which is 0.65 μB per atom, changes by −7.62% when squeezed and by +7.42% when stretched, so d ln m/d ln V is 3.76.", "The remaining notes are on the crystal's structure and ground state.", "The crystal lies 109 meV per atom above another structure of this formula, a measured one (COD 1525530) in space group Pm-3m."]}, "run_times": {"this_property": ["r²SCAN relaxation in a fixed cell, 6 runs (12 atoms, 468 k-points, spin-polarised): from 61 s (1 step) to 1.9 min (4 steps) on 16 vCPUs (Intel Xeon), summing to 8.3 min."]}}